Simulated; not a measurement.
{"formula": "MgAuIn", "space_group": "P-62m", "property": "orbital make-up of the electronic states", "method": {"name": "r²SCAN, with Löwdin's projections of the states", "program": "our DFT code", "known_error": "In our tests on 61 crystals, our DFT code and VASP agreed within 0.05 eV on a centre and 1 point on a share nine times in ten, but another choice of orbitals often changes a share by 10 to 60% of itself, and typically moves a centre by 0.1 eV, or by 0.3 for an early metal's d and 0.7 for a metal's p."}, "notes": ["Our DFT code projects the states on free atoms' orbitals, made orthogonal by Löwdin's method, and our own script averages over energy, so counts and shares are approximate.", "A shell's centre is the mean energy of the middle 80% of its filled states, over all its element's atoms, and its marks are the means around their 10% and 90% points. Its count includes its share of the bonds, so a formally empty shell has one too.", "Energies are from the Fermi level, and states are counted down to −12 eV, or −17 for In 5s and In 5p. A shell may have gaps between its marks, so its centre is a mean and needn't be a level. Weight in a distant band can pull a mark far out, and the centre too.", "Densities of states are of both spins, and are converged to about 5%, except beside narrow peaks and in dips. Those at the Fermi level are averaged over about 0.1 eV, so beside a steep edge they take in its tail.", "The rest of the states lies in shells that aren't named, such as most elements' outer s, or in no orbital, as between the atoms. Most metals' empty p shells aren't projected on, so their neighbours' counts and shares take in part of that weight.", "These states are calculated without spin–orbit coupling, which would split Au 5d and In 5p."], "values": {"filled_shells": {"Au 5d": {"electrons_per_atom": 9.7, "centre_eV": -5.2, "lower_mark_eV": -6.0, "upper_mark_eV": -4.2}, "In 5s": {"electrons_per_atom": 1.5, "centre_eV": -5.36, "lower_mark_eV": -8.4, "upper_mark_eV": -1.1}, "In 5p": {"electrons_per_atom": 2.5, "centre_eV": -3.32, "lower_mark_eV": -7.0, "upper_mark_eV": -0.5}}, "states_at_the_fermi_level_per_eV_per_atom": 0.37, "mean_states_per_eV_per_atom_in_ranges_from_the_fermi_level": {"−1.5 to 0 eV": 0.33, "−0.3 to 0 eV": 0.35, "0 to 0.3 eV": 0.34, "0 to 1.5 eV": 0.33}, "shares_at_the_fermi_level_percent": {"In 5p": 48, "In 5s": 13, "Au 5d": 7, "the rest": 31}, "states_at_the_fermi_level_per_eV_per_atom_of_its_element": {"Au 5d": 0.077, "In 5s": 0.15, "In 5p": 0.53}}, "structure": {"cell": {"a": 7.533, "c": 3.739}, "sites": [["Mg", "3f", 0.2698, 0, 0], ["Au", "1b", 0, 0, 0.5], ["Au", "2c", "1/3", "2/3", 0], ["In", "3g", 0.6123, 0, 0.5]], "relaxed_in": "r²SCAN", "starting_structure": "a calculated one from the Alexandria database"}, "ground_state": {"method": "r²SCAN", "program": "our DFT code", "energy_above_hull_meV_per_atom": 69, "magnetic_order": "none"}, "notes_on_the_results": {"notes": ["Within 1.5 eV of the Fermi level the density of states, per eV and atom and averaged over about 0.1 eV, is highest (0.39) at +0.35 eV. Within 1.5 eV of the Fermi level it is lowest (0.25) at +0.65 eV.", "The remaining notes are on the crystal's structure and ground state.", "The crystal lies 69 meV per atom above another structure of this formula, one from Alexandria in space group F-43m."]}, "run_times": {"this_property": ["Our DFT code, r²SCAN single point with density of states (9 atoms, 360 k-points, 1,800-point k-mesh for the density of states): 14 s on 16 vCPUs (AMD EPYC)."]}}